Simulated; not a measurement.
{"formula": "LiMgBi", "space_group": "F-43m", "property": "Raman spectrum", "method": {"name": "harmonic modes at Γ, from force constants by displacements in r²SCAN+rVV10, and Born charges and Raman tensors by perturbation theory in r²SCAN, with Placzek's formula for a powder's areas at 532 nm and 300 K, off resonance", "program": "The DFT code, with our own scripts for the modes, their symmetries and their areas", "known_error": "In our tests on 40 insulators, half of 110 measured Raman lines were met within 1.4%, and nine in ten within 7%; the line of largest area was the one that is measured strongest in 8 of 10 crystals (whose spectra we took from memory), and no efficiency was set against a measured one."}, "notes": ["Strongest means of largest area. Widths aren't calculated, and a narrow line may stand taller.", "Only a few kinds of bond are examined in naming a mode's motion, so it may also stretch others.", "The vibrations are calculated without spin–orbit coupling, which can shift them with such heavy atoms.", "Stability away from Γ wasn't calculated.", "The remaining notes are on the crystal's structure and ground state.", "The ground state's two gaps alone don't show whether spin–orbit coupling has inverted the bands.", "Without spin–orbit coupling, the gap in r²SCAN+rVV10 of a compound of Pb, Bi or Po can be far wider than the real one, as it is in PbTe and Bi₂Te₃.", "With spin–orbit coupling a gap in r²SCAN+rVV10 is usually too narrow, unless the bands are inverted, so it needn't be nearer the real one than the gap without."], "caution": "Some of these results are doubtful; see the notes after them.", "structure": {"cell": {"a": 6.751}, "sites": [["Li", "4a", 0, 0, 0], ["Mg", "4b", 0.5, 0.5, 0.5], ["Bi", "4c", 0.25, 0.25, 0.25]], "relaxed_in": "r²SCAN+rVV10", "starting_structure": "a calculated one from the Materials Project"}, "values": {"lines_allowed_by_symmetry": 2, "strongest_line_cm-1": 267, "strongest_line_percent_of_area": 98, "strongest_line_efficiency_1e-9_per_cm_per_sr": 2200, "total_efficiency_1e-9_per_cm_per_sr": 2200, "lines": [{"frequency_cm-1": 204, "symmetry": "T2", "area_percent_of_strongest": 2, "kinetic_energy_and_motion": "Mg 76%; stretches Mg–Bi"}, {"frequency_cm-1": 267, "symmetry": "T2", "area_percent_of_strongest": 100, "kinetic_energy_and_motion": "Li 86%; stretches Li–Bi"}], "optical_modes_by_where_symmetry_allows_them": {"Raman and infrared": "2T2"}, "mean_electronic_permittivity": 9.75}, "ground_state": {"method": "r²SCAN+rVV10", "program": "dft", "energy_above_hull_meV_per_atom": 0, "magnetic_order": "none"}, "notes_on_the_results": {"notes": ["With a least direct gap of only 1.10 eV in r²SCAN+rVV10, the Raman strengths are rough, and in our test a gap of 1.2 eV gave ZnO the wrong strongest line. They grow fast as a gap narrows, so any error in the gap shows in them, and a laser of 2.33 eV that is near the real gap, or above it, gives other strengths, by resonance.", "Polar modes are given at their transverse frequencies, with only the Raman area that is scattered within about 15 cm⁻¹ of those. Their longitudinal and oblique waves scatter at other frequencies, up to 279 cm⁻¹, and are left out of the lines, the total and the shares."]}, "run_times": {"this_property": ["r²SCAN+rVV10 finite-difference Γ-point phonons with their ground state (3 atoms, 7×7×7 k-mesh): 20 s on 4 vCPUs (AMD EPYC).", "r²SCAN DFPT permittivity and Born charges with their ground state (3 atoms, 7×7×7 k-mesh, 11×11×11 k-mesh for the density and further k-points of its own for the field's response): 21 s on 4 vCPUs (AMD EPYC).", "r²SCAN DFPT Raman tensors and χ⁽²⁾ with their ground state (3 atoms, 5×5×5 k-mesh, 13×13×13 k-mesh for the density and further k-points of its own for the field's response): 38 s on 16 vCPUs (AMD EPYC).", "Together these used 13 vCPU-minutes."]}}